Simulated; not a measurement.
{"formula": "Co2Pt9Zn", "space_group": "P4/mmm", "property": "magnetic moments under pressure", "method": {"name": "r²SCAN, from cells of slightly less and more volume with the shape and atoms relaxed, at 0 K", "program": "dft", "known_error": "In our tests of r²SCAN on three strongly magnetic metals, the net moment's fall with pressure was within 12% of the measured one in two of them, but three times too small in YFe₂, and in 29 crystals whose d ln m/d ln V was 1 or more, another meta-GGA found no magnetic order in half, and typically differed by a factor of two in the rest."}, "notes": ["The values leave out spin–orbit coupling.", "The remaining notes are on the crystal's structure and ground state.", "r²SCAN can give a metal moments that are too large, or that the real one lacks, and can choose the wrong order."], "values": {"log_moment_slope_with_log_volume": 0.7, "hydrostatic_bulk_modulus_GPa": 240}, "structure": {"cell": {"a": 3.88, "c": 11.62}, "sites": [["Co", "2g", 0, 0, 0.333], ["Pt", "1c", 0.5, 0.5, 0], ["Pt", "2e", 0, 0.5, 0.5], ["Pt", "2h", 0.5, 0.5, 0.3341], ["Pt", "4i", 0, 0.5, 0.1687], ["Zn", "1a", 0, 0, 0]], "relaxed_in": "r²SCAN", "starting_structure": "a calculated one from the Alexandria database"}, "ground_state": {"method": "r²SCAN", "program": "dft", "energy_above_hull_meV_per_atom": 0, "magnetic_order": "ferromagnetic"}, "notes_on_the_results": {"notes": ["With 2% less and more volume (steps of 0.02 in ln V), and the shape and atoms relaxed, in the same magnetic order, the pressure changes by +5.06 and −4.56 GPa, which is a bulk modulus of 240 GPa. Each 1% of volume changes a by 0.34% and c by 0.32%.", "The integral of the spin density's size, which is 0.55 μB per atom, changes by −1.39% when squeezed and by +1.42% when stretched, so d ln m/d ln V is 0.70. The net moment changes by −0.081 and +0.084 μB per formula unit."]}, "run_times": {"this_property": ["r²SCAN relaxation in a fixed cell, 5 runs (12 atoms, 486 k-points, spin-polarised): from 26 s (3 steps) to 45 s (2 steps) on 16 vCPUs, summing to 3.2 min."]}}